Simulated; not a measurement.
{"title": "HF breaking the Si–O back bond of (*O)₃SiF, with H₂O as the proton's relay, on α-cristobalite SiO₂(101) with 4.9 NH₂ per nm²", "sort": "cleavage of a back bond", "process": "chemical etching, by neutral molecules or atoms in a vacuum, with no ions, light or solvent", "equation": "(*O)₃SiF + HF(g) + H₂O(g) → (*O)₂SiF₂ + *OH + H₂O(g)", "notation": "A star marks an atom that is bound to the rest of the solid, a dot a dangling bond, and (g) one molecule or atom in the gas.", "surface": "α-cristobalite SiO₂(101) with 4.9 NH₂ per nm². On the reacting Si atom, F took the place of NH₂.", "molecules": ["HF, hydrogen fluoride", "H₂O, water"], "series": [{"series": "A molecule breaks one of a surface atom's bonds (the etchant: HF; the surface: α-cristobalite SiO₂(101) with 4.9 NH₂ per nm²; the site: 1; the bond: to *O (a back bond); the atom's end groups: F; the atom's bonds to the solid: 3)", "what_changes": "the proton's relay", "here": "H₂O"}, {"series": "A molecule breaks one of a surface atom's bonds (the etchant: HF; the proton's relay: H₂O; the surface: α-cristobalite SiO₂(101) with 4.9 NH₂ per nm²; the site: 1; the bond: to *O (a back bond); the atom's bonds to the solid: 3)", "what_changes": "the atom's end groups", "here": "F"}, {"series": "A molecule breaks one of a surface atom's bonds (the etchant: HF; the proton's relay: H₂O; the atom's end groups: F; the atom's bonds to the solid: 3; the kind of bond: one to the solid)", "what_changes": "the surface and its site, and where an atom has unlike bonds the one that breaks", "here": "α-cristobalite SiO₂(101) with 4.9 NH₂ per nm²; site 1; (*O)₃SiF; bond to *O (a back bond)"}, {"series": "A molecule breaks one of a surface atom's bonds (the etchant: HF; the proton's relay: H₂O; the surface: α-cristobalite SiO₂(101) with 4.9 NH₂ per nm²; the site: 1; the atom's end groups at first: F; the kind of bond: one to the solid; the earlier steps' gas: HF)", "what_changes": "the number of earlier steps on that atom", "here": "0, (*O)₃SiF, bond to *O (a back bond)"}], "method": {"slab": "The slab was cut from the bulk crystal, with two sheets of tetrahedra. Its lowest layers are held at the bulk's places, and their cut bonds are capped with H. Its top was annealed with the learned potential PET-MAD-S 1.6, and r²SCAN+rVV10 then chose among several forms. For this record DFT relaxed all but the 40 held atoms of the slab's 118 (Si₃₂N₇H₂₂O₅₆F), in a periodic cell of 12.86 by 12.86 Å at 99° (1.63 nm²) that is 22.5 Å high. The cell's sides and the held atoms' places were set beforehand, with our DFT code, another plane-wave PAW code.", "dft": "Plane-wave PAW DFT in VASP 6.6.1, with a cutoff of 500 eV, the Γ point alone, Gaussian smearing of 0.01 eV and a dipole correction. Each gas is one molecule in a box, at the same cutoff. The PAW datasets are VASP's F_GW_new, H_GW, N_GW_new, O_GW_new and Si, whose projectors are applied in real space on slabs. Structures were converged on r²SCAN+rVV10's own forces, to 0.03 eV/Å unless a doubt says otherwise, by our optimiser, in which a learned potential only chooses the next point. Each energy is then a single point from a fresh start, with its total moment held at a whole number. Where a closed shell on a slab had orbitals that polarise easily, or a narrow gap, a start with opposed moments was tried too, and a triplet if that won, if the gap was narrow or, in r²SCAN+rVV10, if one atom had filled and empty levels close together. A molecule with a small gap was tried at other total moments. Other methods began from r²SCAN+rVV10's moments, and on a slab kept an open shell's total. The lowest state is given, and that search can miss a lower one. The values in HSE06-D3(BJ), rev-vdW-DF2 and RPBE are such single points on r²SCAN+rVV10's structures, and not those methods' own minima or saddles. RPBE has no dispersion term, so can put a state that dispersion binds, as it does a large adsorbed molecule, far too high. Short launches in RPBE start each run, seed its spins, and print the charges of r²SCAN+rVV10's orbitals, which they then hold still. Their energies and forces, of which VASP can warn, aren't used. HSE06's exact exchange is on VASP's coarser grid (PRECFOCK = Fast), which by an estimate puts about 1% of such cases off by 0.02 to 0.05 eV, or over 10% of a small value.", "search": "Paths were searched with the potential PET-MAD (PET-MAD-S 1.6, learned from r²SCAN without spin), with D3(BJ) added. From 3 choices of reacting atoms it relaxed 177 poses with the bonds half made, tried to climb from 33 of them to saddles, and drove the bonds from 16 other starts, and found 7 paths, repeats included. 4 of the lowest paths were then tried in DFT. Each saddle has a negative curvature in DFT, and was followed down on both sides. A lower path, or another reaction altogether, may exist. Any barrier between the gas and the path's start wasn't searched for in DFT. Beside those counts, a second search from 37 new starts, with another learned potential, offered DFT one further path. The lowest product was also sought by a second search, from new starts. Adsorbed forms were then sought again, by 347 relaxations on PET-MAD, this time also keeping those in which a proton passes to a base. Some began on the nearby NH₂ groups, which was only tried for hydrogen halides. DFT relaxed 2 of the new forms, which gave the adsorbed complex. ", "zero_point_terms": "They are harmonic, from the vibrations of 14 atoms at and around the reacting bonds, with all the others held. DFT's are from central differences of 0.03 Å, which soften the turning of an X–H, so that a free H₂'s or HF's reads up to about 200i cm⁻¹. "}, "known_errors": ["Where 17 saddles from the same search were set against experiments, mostly for small molecules on silicon and metals, r²SCAN+rVV10's energy from the gas was off by 0.38 eV on average (70% of their mean size), and too low in 16. Against seven measured activation energies of eliminations from silanes, halodisilanes and germanes in the gas, r²SCAN+rVV10 with zero-point terms was off by 0.18 eV on average (8%), and missed our mark on the changes between like reactions (0.28 eV off, or about 100% of their mean size). On those molecules ωB97M-V (7%) and CCSD(T) (5%) met our marks. The highest step of one atom's removal didn't predict the measured activation energies of eight whole etches of Si and SiO₂, and missed our mark. Three of those, all by halogens or their atoms, had a stage for which no path to a stable product was found, and the other five were off by 0.8 eV on average (about 80%). These checks, and any counts of repeated searches, are from calculations in our DFT code, another code. The quickest 26 of 28 steps that were searched afresh in both codes had the same sort of outcome, though in one a search found only a part of the path. Their r²SCAN+rVV10 barriers and other energies differed by a mean 0.018 eV (under 2%), and by at most 0.05 eV but for two reaction energies (0.13 and 0.28 eV), whose searches probably found different products. The other 2 weren't compared.", "In a random 44 steps with a whole barrier, a harder search from another seed moved that by a mean 0.04 eV (3%), and lowered no highest saddle by over 0.05 eV, but in two it found only a barrier 0.3 or 0.5 eV (5 or 48%) higher. Of eight with a partial or stray path, it lowered one by 1.05 eV (75% of those barriers' mean). Of 11 with no barrier, it gave a saddle in one. ", "Energies are electronic ones, extrapolated to no smearing, with no zero-point, thermal or entropy terms and no spin–orbit coupling. They hold for this slab and coverage, and the slab's size wasn't varied for this case.", "A lower adsorbed form may still lie nearby. "], "doubts": ["Some of these results are doubtful; see the notes after them."], "reacting_bonds": {"mechanism_searched": "The reacting Si atom gains F, and the O atom from which it parts gains H. The proton goes by way of H₂O, which takes it and gives up one of its own.", "site_and_mechanism": "by a relay", "bonds_to_form": ["Si81–F119", "O121–H120", "O78–H122"], "bonds_to_break": ["F119–H120", "O121–H122", "Si81–O78"]}, "outcome": "Three saddles were found on the path. The step's largest rise is from the adsorbed complex to the products apart. On the way other bonds change, and later change back (in intermediate 2, N109–H123 formed, and O121–H123 parted). A proton is held on the way by the surface's own N, so the surface helps this path as a base or a relay would. A neighbouring NH₂ holds one of the water's protons on the way, and gives it back as the water delivers another at the highest saddle. ", "values": [{"quantity": "barrier", "definition": "The energy of saddle 3 less that of the adsorbed complex. It's the path's largest rise from a minimum to a later saddle. The path itself starts 0.06 eV above the latter, and no barrier between those two was calculated.", "eV": {"r²SCAN+rVV10": 1.05, "HSE06-D3(BJ)": 1.24, "rev-vdW-DF2": 1.06, "RPBE": 1.49}}, {"quantity": "saddle's energy from the gas", "definition": "The energy of saddle 3 less that of the reactants apart. It's negative where the saddle lies below the gas's level.", "eV": {"r²SCAN+rVV10": -0.26, "HSE06-D3(BJ)": 0.05, "rev-vdW-DF2": -0.12, "RPBE": 0.87}}, {"quantity": "reverse barrier", "definition": "The energy of saddle 3 less that of the path's end. It's the largest such rise on the way back from the path's end.", "eV": {"r²SCAN+rVV10": 0.29, "HSE06-D3(BJ)": 0.34, "rev-vdW-DF2": 0.23, "RPBE": 0.51}}, {"quantity": "largest rise", "definition": "Each method's own largest rise from one state to a later one, between the reactants and the products, among the states that it calculated. In r²SCAN+rVV10 it's from the adsorbed complex to the products apart. In r²SCAN+rVV10 its surface after the step lies 0.57 eV above the lowest product found, so a better way to the gas may need up to that much less.", "eV": {"r²SCAN+rVV10": 1.36, "HSE06-D3(BJ)": 1.42, "rev-vdW-DF2": 1.38, "RPBE": 1.49}}, {"quantity": "adsorption energy", "definition": "The energy of the adsorbed complex less that of the reactants apart. It's negative where the gas binds, and includes a proton's move to a base. Only places near the reacting sites were searched.", "eV": {"r²SCAN+rVV10": -1.31, "HSE06-D3(BJ)": -1.19, "rev-vdW-DF2": -1.18, "RPBE": -0.63}}, {"quantity": "reaction energy", "definition": "The energy of the products apart less that of the reactants apart. It's negative where the step releases energy. The surface after was relaxed from this path's end, and may not be in its lowest form.", "eV": {"r²SCAN+rVV10": 0.05, "HSE06-D3(BJ)": 0.23, "rev-vdW-DF2": 0.2, "RPBE": 0.52}}, {"quantity": "reaction energy to the lowest product found", "definition": "The same equation's energy, to the lowest product of a separate search over sites and conformers, which a learned potential proposed and DFT relaxed. No path to that product is given. This case's series take this value. Its route or site: by a relay. In it O57 is bonded to H122 and Si53; Si81 is bonded to F119, F118, O78 and O85; F119 is bonded to Si81; H122 is bonded to O57.", "eV": {"r²SCAN+rVV10": -0.51, "HSE06-D3(BJ)": -0.37, "rev-vdW-DF2": -0.42, "RPBE": -0.11}, "agreement": "The slab's 3 methods with dispersion agree on the sign, and span 0.14 eV, or 27% of r²SCAN+rVV10's value. RPBE, without dispersion, has the same sign as r²SCAN+rVV10."}, {"quantity": "reaction energy before anything leaves", "definition": "The energy of the path's end less that of the reactants apart.", "eV": {"r²SCAN+rVV10": -0.55, "HSE06-D3(BJ)": -0.3, "rev-vdW-DF2": -0.35, "RPBE": 0.36}}, {"quantity": "desorption energy of what leaves", "definition": "The energy of the products apart less that of the path's end. It includes the surface's relaxation afterwards, and no barrier to it was searched for. In r²SCAN+rVV10 its surface after the step lies 0.57 eV above the lowest product found, so a better way to the gas may need up to that much less.", "eV": {"r²SCAN+rVV10": 0.6, "HSE06-D3(BJ)": 0.52, "rev-vdW-DF2": 0.55, "RPBE": 0.16}}], "notes": ["In the adsorbed complex a proton is already shared or has passed to a base, and no other bond has changed. That is the lowest state found before the highest saddle.", "Where two minima follow each other on the path, the saddle between them wasn't located. They can differ in conformation or in bonding.", "No saddle was located between intermediate 2 and intermediate 3. But a chain of 24 DFT points joins them, in steps of at most 0.45 Å for an atom and 0.15 Å for a bond, and in r²SCAN+rVV10 its top lies at -0.46 eV, against -0.26 eV for saddle 3."], "states": {"about": "All of these are r²SCAN+rVV10's, unless a key names another method. An atom's number is its place in the cell, and a bonded neighbour is any atom within about 1.3 times the sum of the covalent radii, which at a saddle can be a mere contact. Energies count from the surface before the step, with any arriving gas far away. An imaginary wavenumber is from DFT's curvature along a direction that the optimiser's model gave, so its size is roughly a lower limit. Stiff vibrations are the harmonic ones above 1300 cm⁻¹, of the atoms around the reacting bonds alone. A slab's gap and edges are those of the whole thin slab at its k-points, surface states and underside included, so they aren't the material's own. Where a molecule has no bound empty level, its LUMO is a state of its box. The dipole is the whole cell's, and is positive where its positive end is on top. Bader's charges are from VASP's smooth valence density, in basins that critic2 found, and in tests lay up to 0.23 e from those of our DFT code (about 6% of Si's, and 10% of H's). ", "in_order": [{"state": "the surface before the step", "is": "a minimum", "lengths_Å": {"Si81–O78": 1.61}, "stiff_vibrations_per_cm": [1556, 3479, 3624], "bonded_neighbours_Å": {"O78": "Si81 1.61, Si54 1.63", "Si81": "F118 1.59, O78 1.61, O85 1.61, O57 1.61"}, "bader_charges_e": {"O78": -1.63, "Si81": 3.26}, "gap_eV": {"r²SCAN+rVV10": 5.26, "HSE06-D3(BJ)": 5.93}, "band_edges_from_the_vacuum_eV": {"r²SCAN+rVV10": {"highest_filled": -5.86, "lowest_empty": -0.6}, "HSE06-D3(BJ)": {"highest_filled": -6.62, "lowest_empty": -0.69}}, "dipole_e_Å": 1.04, "angles_deg": {"Si81–O78–Si54": 139}}, {"state": "the first arriving gas", "is": "a molecule of HF", "lengths_Å": {"F119–H120": 0.92}, "stiff_vibrations_per_cm": [4055], "bonded_neighbours_Å": {"F119": "H120 0.92", "H120": "F119 0.92"}, "bader_charges_e": {"F119": -0.77, "H120": 0.77}, "homo_lumo_gap_eV": {"r²SCAN+rVV10": 9.72, "HSE06-D3(BJ)": 10.73}}, {"state": "the second arriving gas", "is": "a molecule of H₂O", "lengths_Å": {"O121–H122": 0.96}, "stiff_vibrations_per_cm": [1629, 3778, 3882], "bonded_neighbours_Å": {"O121": "H122 0.96, H123 0.96", "H122": "O121 0.96"}, "bader_charges_e": {"O121": -1.25, "H122": 0.62}, "homo_lumo_gap_eV": {"r²SCAN+rVV10": 7.19, "HSE06-D3(BJ)": 7.95}}, {"state": "the adsorbed complex", "is": "a minimum off the path, the lowest that was found before the step's heavy atoms react, which may lie at another site", "energy_eV": -1.31, "lengths_Å": {"O121–H120": 5.38, "F119–H120": 2.85, "O121–H122": 0.97, "H120–N110": 1.02, "F119–H116": 1.03}, "stiff_vibrations_per_cm": [1553, 1671, 3281, 3526, 3646, 3649, 3750], "bonded_neighbours_Å": {"N110": "H113 1.02, H120 1.02, Si83 1.74", "H116": "F119 1.03", "F119": "H116 1.03", "H120": "N110 1.02", "O121": "H123 0.97, H122 0.97", "H122": "O121 0.97"}, "bader_charges_e": {"N110": -1.62, "H116": 0.7, "F119": -0.81, "H120": 0.51, "O121": -1.33, "H122": 0.69, "sum over the atoms from the gas": -0.32}, "gap_eV": {"r²SCAN+rVV10": 5.02, "HSE06-D3(BJ)": 5.77}, "dipole_e_Å": 0.45, "other_bonds_since_the_reactants": "N110–H120 and H116–F119 formed, and N110–H116 parted"}, {"state": "the path's start", "is": "a minimum", "energy_eV": -1.25, "lengths_Å": {"Si81–F119": 3.97, "O121–H120": 1.52, "O78–H122": 2.84, "F119–H120": 0.98, "O121–H122": 0.97, "Si81–O78": 1.61}}, {"state": "saddle 1", "is": "a saddle", "energy_eV": -0.97, "lengths_Å": {"Si81–F119": 2.09, "O121–H120": 1.24, "O78–H122": 2.91, "F119–H120": 1.1, "O121–H122": 0.99, "Si81–O78": 1.63}, "angles_deg": {"H120–F119–Si81": 105, "O78–Si81–F119": 82, "F119–H120–O121": 177, "H122–O121–H120": 109, "O121–H122–O78": 92, "Si81–O78–H122": 91}, "bonded_neighbours_Å": {"O78": "Si54 1.61, Si81 1.63", "Si81": "F118 1.61, F119 2.09, O85 1.62, O78 1.63, O57 1.67", "F119": "H120 1.10, Si81 2.09", "H120": "F119 1.10, O121 1.24", "O121": "H122 0.99, H123 1.01, H120 1.24", "H122": "O121 0.99"}, "bader_charges_e": {"O78": -1.63, "Si81": 3.27, "F119": -0.81, "H120": 0.72, "O121": -1.32, "H122": 0.67}, "gap_eV": {"r²SCAN+rVV10": 5.43, "HSE06-D3(BJ)": 6.09}, "dipole_e_Å": 0.92}, {"state": "intermediate 1", "is": "a minimum", "energy_eV": -1.04, "lengths_Å": {"Si81–F119": 1.79, "O121–H120": 1.04, "O78–H122": 2.89, "F119–H120": 1.39, "O121–H122": 1.02, "Si81–O78": 1.65}}, {"state": "saddle 2", "is": "a saddle", "energy_eV": -1.02, "lengths_Å": {"Si81–F119": 1.76, "O121–H120": 1.01, "O78–H122": 2.91, "F119–H120": 1.5, "O121–H122": 1.0, "Si81–O78": 1.66}, "angles_deg": {"H120–F119–Si81": 110, "O78–Si81–F119": 87, "F119–H120–O121": 176, "H122–O121–H120": 107, "O121–H122–O78": 89, "Si81–O78–H122": 93}, "imaginary_wavenumber_per_cm": 319, "stiff_vibrations_per_cm": [1481, 1599, 1698, 1749, 2918, 3038, 3260, 3490], "bonded_neighbours_Å": {"O78": "Si54 1.59, Si81 1.66", "Si81": "F118 1.64, F119 1.76, O85 1.65, O78 1.66, O57 1.72", "F119": "Si81 1.76", "H120": "O121 1.01", "O121": "H122 1.00, H120 1.01, H123 1.21", "H122": "O121 1.00"}, "bader_charges_e": {"O78": -1.62, "Si81": 3.29, "F119": -0.85, "H120": 0.72, "O121": -1.34, "H122": 0.66}, "gap_eV": {"r²SCAN+rVV10": 5.27, "HSE06-D3(BJ)": 5.91}, "dipole_e_Å": 1.03, "other_bonds_since_the_reactants": "N109–H123 formed, and O121–H123 parted"}, {"state": "intermediate 2", "is": "a minimum", "energy_eV": -1.04, "lengths_Å": {"Si81–F119": 1.73, "O121–H120": 0.99, "O78–H122": 2.97, "F119–H120": 1.59, "O121–H122": 0.99, "Si81–O78": 1.66}, "other_bonds_since_the_reactants": "N109–H123 formed, and O121–H123 parted"}, {"state": "intermediate 3", "is": "a minimum", "energy_eV": -1.05, "lengths_Å": {"Si81–F119": 1.73, "O121–H120": 0.99, "O78–H122": 3.63, "F119–H120": 1.62, "O121–H122": 0.97, "Si81–O78": 1.66}, "other_bonds_since_the_reactants": "N109–H123 formed, and O121–H123 parted"}, {"state": "saddle 3", "is": "a saddle", "energy_eV": -0.26, "lengths_Å": {"Si81–F119": 1.67, "O121–H120": 0.97, "O78–H122": 1.3, "F119–H120": 2.0, "O121–H122": 1.16, "Si81–O78": 1.88}, "angles_deg": {"H120–F119–Si81": 102, "O78–Si81–F119": 82, "F119–H120–O121": 121, "H122–O121–H120": 101, "O121–H122–O78": 168, "Si81–O78–H122": 97}, "imaginary_wavenumber_per_cm": 464, "stiff_vibrations_per_cm": [1420, 1573, 1703, 1794, 1946, 3396, 3532, 3707], "bonded_neighbours_Å": {"O78": "Si54 1.63, Si81 1.88", "Si81": "O57 1.63, O85 1.64, O78 1.88, F118 1.65, F119 1.67", "F119": "Si81 1.67", "H120": "O121 0.97", "O121": "H120 0.97, H123 1.09, H122 1.16", "H122": "O121 1.16"}, "bader_charges_e": {"O78": -1.55, "Si81": 3.27, "F119": -0.86, "H120": 0.68, "O121": -1.3, "H122": 0.65}, "gap_eV": {"r²SCAN+rVV10": 5.33, "HSE06-D3(BJ)": 5.94}, "dipole_e_Å": 1.18}, {"state": "the path's end", "is": "a minimum", "energy_eV": -0.55, "lengths_Å": {"Si81–F119": 1.6, "O121–H120": 0.96, "O78–H122": 0.99, "F119–H120": 2.17, "O121–H122": 1.78, "Si81–O78": 2.69}, "stiff_vibrations_per_cm": [1582, 1663, 3278, 3374, 3438, 3551, 3805], "bonded_neighbours_Å": {"O78": "H122 0.99, Si54 1.61", "Si81": "F118 1.59, F119 1.60, O85 1.59, O57 1.61", "F119": "Si81 1.60", "H120": "O121 0.96", "O121": "H120 0.96, H123 0.99", "H122": "O78 0.99"}, "bader_charges_e": {"O78": -1.51, "Si81": 3.27, "F119": -0.85, "H120": 0.64, "O121": -1.32, "H122": 0.69}, "gap_eV": {"r²SCAN+rVV10": 5.27, "HSE06-D3(BJ)": 5.92}, "dipole_e_Å": 1.05}, {"state": "the surface after the step", "is": "a minimum", "lengths_Å": {"Si81–F119": 1.59, "O78–H122": 0.97, "Si81–O78": 2.77}, "stiff_vibrations_per_cm": [1580, 3497, 3599, 3753], "bonded_neighbours_Å": {"O78": "H122 0.97, Si54 1.62", "Si81": "F118 1.59, F119 1.59, O85 1.59, O57 1.61", "F119": "Si81 1.59", "H122": "O78 0.97"}, "bader_charges_e": {"O78": -1.47, "Si81": 3.27, "F119": -0.85, "H122": 0.67}, "gap_eV": {"r²SCAN+rVV10": 5.27, "HSE06-D3(BJ)": 5.94}, "band_edges_from_the_vacuum_eV": {"r²SCAN+rVV10": {"highest_filled": -5.92, "lowest_empty": -0.65}, "HSE06-D3(BJ)": {"highest_filled": -6.68, "lowest_empty": -0.74}}, "dipole_e_Å": 1.06}, {"state": "the leaving gas", "is": "a molecule of H₂O", "lengths_Å": {"O121–H120": 0.96}, "stiff_vibrations_per_cm": [1635, 3786, 3890], "bonded_neighbours_Å": {"H120": "O121 0.96", "O121": "H120 0.96, H123 0.96"}, "bader_charges_e": {"H120": 0.63, "O121": -1.25}, "homo_lumo_gap_eV": {"r²SCAN+rVV10": 7.19, "HSE06-D3(BJ)": 7.96}}]}, "structures": {"about": "Positions in Å of the reacting groups and the atoms that hold them, with the vacuum along +z. The minima and saddles are r²SCAN+rVV10's. The slab is periodic in its plane, so two bonded atoms may be printed a cell apart.", "the path's start": "Si54 4.68 0.37 11.32; O57 7.38 -1.65 11.72; O78 5.91 0.42 12.38; Si81 7.23 -0.41 12.74; O85 8.53 0.51 12.83; N109 3.21 2.13 14.38; F118 7.02 -1.02 14.20; F119 7.28 2.72 15.18; H120 6.59 2.04 15.33; O121 5.51 1.01 15.56; H122 5.79 0.16 15.20; H123 4.69 1.25 15.07", "saddle 1": "Si54 4.71 0.36 11.35; O57 7.43 -1.51 11.68; O78 5.91 0.36 12.42; Si81 7.26 -0.41 12.91; O85 8.66 0.40 12.85; N109 3.20 2.25 14.41; F118 7.06 -1.49 14.09; F119 6.99 0.84 14.56; H120 5.98 0.58 14.95; O121 4.83 0.29 15.33; H122 4.51 -0.49 14.82; H123 4.23 1.04 15.00", "saddle 2": "Si54 4.73 0.33 11.35; O57 7.44 -1.44 11.70; O78 5.89 0.34 12.44; Si81 7.25 -0.39 13.05; O85 8.69 0.38 12.86; N109 3.19 2.23 14.36; F118 7.03 -1.67 14.05; F119 7.00 0.57 14.50; H120 5.58 0.46 14.97; O121 4.61 0.35 15.22; H122 4.26 -0.45 14.72; H123 3.95 1.28 14.79", "saddle 3": "Si54 4.86 0.36 11.35; O57 7.37 -1.65 11.81; O78 6.10 0.51 12.39; Si81 7.42 -0.64 13.10; O85 8.47 0.62 12.96; N109 3.34 2.02 14.32; F118 8.40 -1.51 14.09; F119 6.26 -0.85 14.27; H120 6.09 0.98 15.06; O121 5.88 1.74 14.49; H122 5.98 1.27 13.44; H123 4.80 1.88 14.58", "the path's end": "Si54 4.82 0.46 11.34; O57 7.57 -1.81 12.08; O78 6.10 0.77 12.26; Si81 7.93 -0.88 13.34; O85 8.68 0.47 12.97; N109 3.31 1.99 14.34; F118 8.87 -1.63 14.39; F119 6.64 -0.74 14.28; H120 6.38 1.20 15.21; O121 6.16 2.00 14.72; H122 6.09 1.32 13.07; H123 5.17 2.06 14.78"}, "notes_on_the_results": {"doubts": ["Its top sheet keeps the crystal's tilts. In r²SCAN+rVV10 another pattern of tilts is lower, by 9 meV for each NH₂.", "By the adsorbed complex, N110–H116 parted too. The equation doesn't show that, and the energies include it."]}, "run_times": ["search for the lowest product with the learned potential PET-MAD and D3(BJ), 2 runs (120 to 123 atoms): 474 to 547 s each on 16 vCPUs (AMD EPYC).", "search for the step's paths with the learned potential PET-MAD and D3(BJ) (123 atoms): 5,446 s on 16 vCPUs (AMD EPYC).", "starts for a second search with the learned potential PET-MAD and D3(BJ) (123 atoms): 560 s on 8 vCPUs (AMD EPYC).", "searches for saddles and their ends with a learned potential, and not DFT (123 atoms): 211 s on one shared H100.", "single points on a second search's paths with the learned potential PET-MAD and D3(BJ) (123 atoms): 82 s on 4 vCPUs (Intel Xeon).", "first guesses at the step's saddles with the learned potential PET-MAD and D3(BJ) (120 atoms): 397 s on 16 vCPUs (AMD EPYC).", "relaxations with a learned potential, and not DFT (120 atoms): 20 s on one shared H100.", "checks of the proposed structures with the learned potential PET-MAD and D3(BJ) (120 atoms): 29 s on 8 vCPUs (Intel Xeon).", "search for adsorbed complexes with the learned potential PET-MAD and D3(BJ), 6 runs (123 atoms): 651 to 841 s each on 16 vCPUs (AMD EPYC, Intel Xeon).", "single points of a molecule or a capped cluster in HSE06-D3(BJ), ωB97M-V, r²SCAN+rVV10, in a triple-zeta basis, in PySCF, 2 runs (2 to 3 atoms): 10 to 12 s each on 8 vCPUs (AMD EPYC)."]}